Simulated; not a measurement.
{"formula": "ZnS", "space_group": "R3m", "property": "refractive index and optical absorption", "method": {"name": "r²SCAN by independent particles, moved to HSE06's gap, without excitons, local fields, phonons or spin–orbit coupling", "program": "dft", "known_error": "In our tests on 54 crystals with direct gaps over 1.2 eV, it missed the refractive index measured below the gap by 3% on average, while Abbe numbers were about a quarter too high, and absorption near the edge was often only half the measured."}, "notes": ["The onsets share the error of HSE06's gap. In our tests on 150 semiconductors to which it gave 1 to 4 eV, HSE06 missed the measured gap by 0.3 eV on average, and was up to about 1 eV too narrow in ionic ones.", "The remaining notes are on the crystal's structure and ground state.", "A crystal with this formula and space group has been made, but this one began from another, predicted structure, and needn't have the same arrangement of atoms.", "The gap in r²SCAN is typically 20 to 30% too narrow, by our tests."], "values": {"refractive_index_at_long_wavelengths": 2.28, "electronic_permittivity": 5.21, "refractive_index_at_589_nm": 2.37, "birefringence_at_long_wavelengths": 0.005, "birefringence_at_589_nm": 0.005, "abbe_number": 20, "onset_of_direct_absorption_at_1_per_μm_eV": 3.42, "onset_above_band_gap_eV": 0.03, "onset_of_direct_absorption_at_10_per_μm_eV": 4.61, "direct_absorption_at_589_nm_per_μm": 0, "efficiency_of_an_ideal_solar_cell_0.5_μm_thick_by_direct_absorption_percent": 1.6}, "measured": ["Measured on ZnS (sphalerite, F-43m): electronic permittivity 5.2.", "Measured on ZnS (zincblende, F-43m): electronic permittivity 5.07.", "Measured on ZnS (phase not stated): electronic permittivity 5.07 (300 K).", "Measured on ZnS (phase not stated): refractive index 2.4 (at 532 nm).", "Measured on ZnS (phase not stated): refractive index 2.36 (Ag-activated scintillator).", "Measured on ZnS (zincblende, F-43m): refractive index 2.37 (average index).", "Measured on ZnS (wurtzite, P63mc): size of the birefringence 0.004 (single crystal, at 1400 nm)."], "structure": {"cell": {"a": 3.81, "c": 74.739}, "sites": [["Zn", "3a", 0, 0, 0], ["Zn", "3a", 0, 0, 0.0834], ["Zn", "3a", 0, 0, 0.2083], ["Zn", "3a", 0, 0, 0.2917], ["Zn", "3a", 0, 0, 0.4584], ["Zn", "3a", 0, 0, 0.5833], ["Zn", "3a", 0, 0, 0.7084], ["Zn", "3a", 0, 0, 0.8333], ["S", "3a", 0, 0, 0.0312], ["S", "3a", 0, 0, 0.1146], ["S", "3a", 0, 0, 0.2395], ["S", "3a", 0, 0, 0.3229], ["S", "3a", 0, 0, 0.4896], ["S", "3a", 0, 0, 0.6146], ["S", "3a", 0, 0, 0.7396], ["S", "3a", 0, 0, 0.8646]], "relaxed_in": "r²SCAN", "starting_structure": "a calculated one from the Materials Project"}, "ground_state": {"method": "r²SCAN", "program": "dft", "energy_above_hull_meV_per_atom": 0, "magnetic_order": "none"}, "notes_on_the_results": {"notes": ["Every transition is moved up by 0.67 eV, which makes the least direct gap 3.39 eV, as in HSE06. That is also its band gap.", "The transition across r²SCAN's least direct gap, at Γ, is allowed: its Kane energy 2|p|²/m is 11.11 eV, as a mean over polarisations (11 across c and 12 along c). That is summed over the 3 transitions within about 0.03 eV of the lowest.", "The polarisations' onsets lie close together: their spread, from where one reaches 1 per μm to where all do, is 0.02 eV.", "Up to 10 eV, the mean ε₂, smoothed by 0.1 eV, has peaks of 15 at 7.1 eV and 8.8 at 8.8 eV."]}, "run_times": {"this_property": ["HSE06 single point with band energies (16 atoms, 49 k-points, bands at 1 k-point): 23 s on 16 vCPUs (Intel Xeon).", "r²SCAN single point with independent-particle optics (16 atoms, 64 k-points, 133 bands, k·p interpolation between the k-points): 79 s on 4 vCPUs (Intel Xeon).", "r²SCAN single point with independent-particle optics (16 atoms, 64 k-points, 1 k-point for the optics, 29 empty bands): 37 s on 4 vCPUs (Intel Xeon).", "Together these used 14 vCPU-minutes."]}}